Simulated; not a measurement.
{"formula": "CuMgMn3O8", "space_group": "C2/m", "property": "Bader charges", "method": {"name": "r²SCAN+U (U = 3 eV on Cu and 1.7 eV on Mn), with Bader's analysis of the density", "program": "our DFT code", "known_error": "In our tests on over 100 crystals, our DFT code's and VASP's mean charges of an element differed by 0.01 e in the median, and by about 0.3 e at most, in perchlorates, where our DFT code's match a calculation with all the electrons."}, "notes": ["Sites are numbered by element in the order of the structure's list, and are given only where an element's atoms differ by 0.05 e or more.", "A Bader charge is not an oxidation state: in a salt it's usually smaller, and in an alloy it also counts how the atoms share the space.", "Our own script averages the atoms' charges, and gives any maximum of the density on a bond between two like atoms of a non-metal or metalloid to those atoms.", "The remaining notes are on the crystal's structure and ground state.", "In our tests on ten oxides and oxychlorides of divalent Cu, the gap in r²SCAN with a U missed measured ones by 0.4 eV on average, and was from 1.0 too narrow to 0.4 too wide.", "r²SCAN+U can choose the wrong magnetic order, or give one to a crystal that really has none.", "Where Cu is beyond divalent, the gap and the moments can be false: r²SCAN with a U gave both to LaCuO₃, whose films are paramagnetic metals (Wang et al., arXiv:2504.07369, 2025).", "With a U, an order of the d orbitals can distort a crystal far more than it really does."], "values": {"mean_charges_e": {"Cu": 1.28, "Mg": 1.76, "Mn": 1.98, "O": -1.12}, "charges_of_unlike_sites_e": {"O1": -1.01, "O2": -1.17, "O3": -1.15}, "mean_basin_volumes_Å3": {"Cu": 9.9, "Mg": 4.5, "Mn": 6.8, "O": 13.5}}, "structure": {"cell": {"a": 10.08, "b": 5.77, "c": 5.641, "beta": 119.53}, "sites": [["Cu", "2a", 0, 0, 0], ["Mg", "2d", 0, 0.5, 0.5], ["Mn", "2c", 0, 0, 0.5], ["Mn", "4f", 0.25, 0.25, 0.5], ["O", "4i", 0.2196, 0, 0.6972], ["O", "4i", 0.2718, 0, 0.3076], ["O", "8j", 0.0315, 0.2282, 0.2897]], "relaxed_in": "r²SCAN+U (U = 3 eV on Cu and 1.7 eV on Mn)", "starting_structure": "a calculated one from the Materials Project"}, "ground_state": {"method": "r²SCAN+U", "program": "our DFT code", "energy_above_hull_meV_per_atom": 48, "magnetic_order": "ferrimagnetic"}, "notes_on_the_results": {"notes": ["The remaining notes are on the crystal's structure and ground state.", "The crystal's relaxation began in space group R-3m with 13 atoms in the primitive cell, and didn't keep that symmetry."]}, "run_times": {"this_property": ["Our DFT code, r²SCAN+U single point with Bader charges (13 atoms, 280 k-points, spin-polarised): 27 s on 16 vCPUs (AMD EPYC)."]}}